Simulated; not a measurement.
{"formula": "CsRb2HTe", "space_group": "P4/mmm", "property": "electric field gradients and quadrupole couplings", "method": {"name": "r²SCAN+rVV10", "program": "dft", "known_error": "In our tests on 74 crystals, 83 quadrupole couplings of various elements lay typically 10% from the measured ones, and within 25% four times in five, though small ones can be far off."}, "notes": ["The gradients are for atoms at rest. Vzz is the tensor's principal value of largest size. A coupling is the size of eQVzz/h, for the isotope's tabulated quadrupole moment Q (Stone, IAEA, INDC(NDS)-0833, 2021).", "Spin–orbit coupling is left out, which can move the gradients at and beside Te. In our tests it moved some heavy elements' by next to nothing, and Bi's in Bi₂Se₃ by over half.", "Our tests had no ²H.", "The remaining notes are on the crystal's structure and ground state.", "The gap in r²SCAN+rVV10 is typically 20 to 30% too narrow, by our tests.", "With spin–orbit coupling a gap in r²SCAN+rVV10 is usually too narrow, so it needn't be nearer the real one than the gap without."], "structure": {"cell": {"a": 5.614, "c": 5.734}, "sites": [["Cs", "1a", 0, 0, 0], ["Rb", "2e", 0, 0.5, 0.5], ["H", "1b", 0, 0, 0.5], ["Te", "1c", 0.5, 0.5, 0]], "relaxed_in": "r²SCAN+rVV10", "starting_structure": "a calculated one from the Alexandria database"}, "values": {"sites": {"Cs": {"Vzz_1e21_V_per_m2": -4.16, "asymmetry": 0.0, "isotope": "133Cs", "quadrupole_coupling_size_MHz": 0.345, "highest_NQR_line_MHz": 0.074}, "Rb": {"Vzz_1e21_V_per_m2": -3.47, "asymmetry": 0.07, "Vzz_axis": "at right angles to c (towards a neighbouring H)", "isotope": "87Rb", "quadrupole_coupling_size_MHz": 11.2, "highest_NQR_line_MHz": 5.6}, "H": {"Vzz_1e21_V_per_m2": 0.006, "asymmetry": 0.0, "isotope": "2H", "quadrupole_coupling_size_MHz": 0.0004, "highest_NQR_line_MHz": 0.0003}, "Te": {"Vzz_1e21_V_per_m2": 6.37, "asymmetry": 0.0}}}, "ground_state": {"method": "r²SCAN+rVV10", "program": "dft", "energy_above_hull_meV_per_atom": 17, "magnetic_order": "none"}, "notes_on_the_results": {"notes": ["Among the atoms of Rb, Vzz lies along 2 different directions."]}, "run_times": {"this_property": ["r²SCAN+rVV10 single point with electric field gradients (5 atoms, 200 k-points): 11 s on 4 vCPUs (Intel Xeon)."]}}